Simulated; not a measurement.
{"formula": "PtZnGe", "space_group": "P4/nmm", "property": "plasma frequency and Fermi velocity", "method": {"name": "r²SCAN", "program": "The DFT code and BoltzTraP2 26.3.1", "known_error": "In our tests on 28 metals, its plasma frequencies missed the measured ones by 13% in the median and were mostly too high, most of all in the magnets Fe and FeSn, at 1.7 and 2.6 times the measured."}, "notes": ["BoltzTraP2 interpolated the bands from 1281 irreducible k-points. The sums over the Fermi surface are at 300 K, without spin–orbit coupling. The plasma frequency is Drude's, unscreened. All electrons are taken to have one mean free path λ, which isn't calculated. Correlations that make electrons heavier are left out."], "caution": "The crystal's structure or ground state is in some doubt; see the notes after the results.", "structure": {"origin_choice": 2, "cell": {"a": 3.571, "c": 7.365}, "sites": [["Pt", "2c", 0.25, 0.25, 0.2717], ["Zn", "2a", 0.75, 0.25, 0], ["Ge", "2c", 0.25, 0.25, 0.6246]], "relaxed_in": "r²SCAN", "starting_structure": "a calculated one from the Alexandria database"}, "values": {"plasma_frequency_eV": 5.97, "rms_fermi_velocity_1e5_m_per_s": 8.69, "resistivity_times_mean_free_path_1e-16_ohm_m2": 12.8, "lowest_plasma_frequency_eV": 4.34, "highest_plasma_frequency_eV": 6.63, "resistivity_times_mean_free_path_along_best_axis_1e-16_ohm_m2": 10.6, "resistivity_times_mean_free_path_along_worst_axis_1e-16_ohm_m2": 21.9}, "ground_state": {"method": "r²SCAN", "program": "dft", "energy_above_hull_meV_per_atom": 80, "magnetic_order": "none"}, "notes_on_the_results": {"notes": ["The plasma frequency is 6.63 eV in the ab plane and 4.34 along c, with a root mean square of 5.97. On their own k-mesh, these sums have 0.28 states per eV and atom at the Fermi level.", "The resistivity times λ is 10.6 × 10⁻¹⁶ Ω m² in the ab plane and 21.9 along c, with a harmonic mean of 12.8.", "The remaining notes are on the crystal's structure and ground state.", "Another structure of this formula, one from Alexandria in space group F-43m, lies 49 meV per atom below the crystal."]}, "run_times": {"this_property": ["r²SCAN single point with band energies, 5 runs (6 atoms, 486 k-points): from 23 s (bands at 196 k-points) to 36 s (bands at 320 k-points) on 4 vCPUs, summing to 2.5 min.", "r²SCAN single point with band energies, 2 runs (6 atoms, 486 k-points): 8 s (bands at 500 k-points) and 15 s (bands at 1,281 k-points) on 16 vCPUs (Intel Xeon).", "BoltzTraP2, band interpolation and Boltzmann transport, 4 runs (6 atoms, 5 bands): from 9 s (90 irreducible k-points) to 21 s (1,281 irreducible k-points) on 4 vCPUs (AMD EPYC), summing to 51 s.", "Together these used 20 vCPU-minutes."]}}